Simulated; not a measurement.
{"formula": "HoPt3", "space_group": "Pm-3m", "property": "relaxed structure and formation energy", "method": {"name": "r²SCAN", "program": "our DFT code", "known_error": "On compounds of trivalent lanthanides with 4f in the core in our tests, it missed measured volumes by 1.5% and five formation enthalpies by 0.1 eV per atom on average. Its competing phases and elements may have used one too. Put on one zero, their energies agreed within 0.13 meV per atom in nine of ten, but about one magnetic run in fifty ended in another state."}, "notes": ["A learned potential took the relaxation's first steps, and DFT finished it. No distortion of lower symmetry was looked for, except any that an order of spins or orbitals brings, so the crystal may be unstable against one.", "The values with spin–orbit coupling rest on a further run, with no atom moved. All the others leave it out. In our tests on six compounds, our DFT code and VASP differed by 0.01 eV per atom on average in the coupling's effect on the formation energy. The coupling's change in the states at the Fermi level is from a coarse mesh of k-points, which in our tests left it up to 0.06 per eV per atom off.", "The hull is built from a list of measured and predicted phases of these elements, in the same method. Most of those were relaxed by a learned potential and then loosely by DFT, which in a few left the potential's cell as it was.", "The states at the Fermi level are averaged over about 0.1 eV.", "The formation energy is relative to hcp Ho (taken without spin, though weak 5d moments would lower it by about 20 meV per atom) and fcc Pt.", "Ho is calculated as trivalent, with its 4f electrons held in the core, so their moment and levels are left out. Its PAW file is pslibrary's, regenerated with an added f projector that was set by agreement with VASP.", "Holding 4f in the core leaves false steps in formation energy from one lanthanide to the next. The energy above the hull mostly cancels these steps. A frozen 4f shell overstates the lanthanides' contraction. In our r²SCAN tests against measured cells, insulators' volumes were typically 2% too large with Pr or Nd and 1 to 2% too small with Dy to Tm, against 0.5% too large with Y, La or Lu.", "Its values with spin–orbit coupling are our DFT code's without it, plus the changes that VASP finds in r²SCAN, since our DFT code can't add it with our PAW files that hold 4f electrons in the core."], "structure": {"cell": {"a": 4.076}, "sites": [["Ho", "1a", 0, 0, 0], ["Pt", "3c", 0, 0.5, 0.5]], "relaxed_in": "r²SCAN", "before_relaxation": {"source": "a measured one from the Crystallography Open Database", "space_group": "Pm-3m", "cell": {"a": 4.058}, "sites": [["Ho", "1a", 0, 0, 0], ["Pt", "3c", 0, 0.5, 0.5]]}}, "values": {"formation_energy_eV_per_atom": -1.137, "energy_above_hull_meV_per_atom": 0, "band_gap_eV": 0.0, "states_at_fermi_level_per_eV_per_atom": 0.72, "unenhanced_sommerfeld_coefficient_mJ_per_K2_per_mol_of_atoms": 1.69, "density_g_per_cm3": 18.39, "volume_Å3_per_atom": 16.93, "magnetic_order_without_4f_moments": "none", "formation_energy_with_spin_orbit_eV_per_atom": -1.1, "band_gap_with_spin_orbit_eV": 0.0, "states_at_fermi_level_with_spin_orbit_per_eV_per_atom": 0.74, "dimensions_of_bonding": 3, "is_polar": false, "nearest_neighbours_Å": {"Ho–Pt": 2.88}, "neighbours": {"Ho": "12 Pt at 2.88 Å [cuboctahedron]", "Pt": "4 Ho at 2.88 Å and 8 Pt at 2.88 Å [cuboctahedron]"}, "lowest_mixture_of_other_formulas": [{"formula": "HoPt4", "space_group": "Imma", "share_of_atoms": 0.625, "formation_energy_eV_per_atom": -0.884, "structure_is_from": "Alexandria"}, {"formula": "HoPt2", "space_group": "Cmcm", "share_of_atoms": 0.375, "formation_energy_eV_per_atom": -1.272, "structure_is_by_analogy": true}], "energy_above_that_mixture_meV_per_atom": -107}, "measured": ["Measured at an unlisted temperature: a = 4.058 Å (Moriarty et al., Acta Crystallographica 19, 285, 1965; COD 2310228). The relaxed volume is 1.3% larger.", "Measured: volume 16.78 Å³/atom (diffraction).", "Measured: volume 16.71 Å³/atom (diffraction)."], "notes_on_the_results": {"notes": ["The HoPt₂ in the mixture lies 61 meV per atom below a measured form, which is in space group Fd-3m (COD 1537883).", "Learned potentials relaxed some other structures of this formula and put them higher, and DFT didn't calculate them. The nearest is in space group R-3m, and is estimated to lie about 110 meV per atom higher.", "The relaxed crystal is itself among the listed phases, one from the Materials Project, and the Materials Project or the COD lists a sample in its space group.", "No lower state came from starting with parallel spins."]}, "run_times": {"relaxation_and_ground_state": ["Our DFT code, r²SCAN single point, 4 runs (4 atoms): from 6 s (500 k-points, light settings) to 7 s (500 k-points, spin-polarised, light settings) on 4 vCPUs (Intel Xeon), summing to 26 s.", "Our DFT code, r²SCAN relaxation, 2 runs (4 atoms): 11 s (9×9×9 k-mesh, 5 steps) and 17 s (3,456 k-points, 2 steps) on 4 vCPUs (Intel Xeon).", "Our DFT code, r²SCAN single point with band energies (4 atoms, 686 k-points, bands at 140 k-points): 8 s on 4 vCPUs (Intel Xeon)."]}}